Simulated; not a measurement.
{"title": "First ligand exchange, on Ge(100)-(2×1), with one OH and one H on each dimer, and every OH on the same side of the row: AlMe₂(OiPr) monomer binds at O–H and loses Me as CH₄", "sort": "first ligand exchange", "process": "Steps of this sort occur in a precursor's half-cycle of atomic layer deposition. These molecules and this surface are one of many combinations that were calculated for comparison, and need not be a working process.", "equation": "O–H* + AlMe₂(OiPr) → O–AlMe(OiPr)* + CH₄", "notation": "A star marks what is bound to the surface. Me is methyl and OiPr is isopropoxo. AlMe₂(OiPr) arrives as a monomer. Such compounds can form dimers or chains, and the energies leave out what it takes to part those.", "surface": "Ge(100)-(2×1), with one OH and one H on each dimer, and every OH on the same side of the row", "molecules": ["AlMe₂(OiPr), isopropoxodimethylaluminium (DMAI)", "CH₄, methane"], "series": [{"series": "on several surfaces: AlMe₂(OiPr) monomer binds at X–H and loses Me as CH₄", "what_changes": "the surface", "here": "Ge(100)-(2×1), with one OH and one H on each dimer, and every OH on the same side of the row"}, {"series": "on Ge(100)-(2×1), with one OH and one H on each dimer, and every OH on the same side of the row: a precursor of Al binds at O–H and loses Me as CH₄", "what_changes": "the rest of the precursor", "here": "AlMe₂(OiPr) monomer"}], "method": {"slab": "The slab was cut from the bulk crystal, with 7 atomic layers and an H-capped back. The lowest 2 layers and their H are held. The best arrangements from annealing with the learned potential PET-MAD-S were at most 0.01 eV lower in DFT. The cell has r²SCAN+rVV10's own lattice constants. For this record DFT relaxed all but the 32 held atoms of the slab's 84 (Ge₅₆H₂₄O₄), in a periodic cell of 11.31 by 11.31 Å at 90° (1.28 nm²) that is 27.5 Å high.", "dft": "Plane-wave PAW DFT in our DFT code, with a cutoff of 540 eV (around which the plane waves fade out), a 2×2 mesh of k-points shifted from Γ by 0.5 and 0.5 of a step, Gaussian smearing of 0.01 eV and a dipole correction. Each gas is one molecule in a box, at the same cutoff. Structures were converged on r²SCAN+rVV10's own forces, to 0.03 eV/Å unless a doubt says otherwise, by our optimiser, in which a learned potential only chooses the next point. Each energy is then a single point with a search for lower electronic states, magnetic ones included. The values in HSE06-D3(BJ), rev-vdW-DF2, RPBE and ωB97M-V are such single points on r²SCAN+rVV10's structures, and not those methods' own minima or saddles. RPBE has no dispersion term, so can put a state that dispersion binds, as it does a large adsorbed molecule, far too high.", "search": "Paths were searched with the potential PET-MAD (PET-MAD-S 1.6, learned from r²SCAN without spin), with D3(BJ) added. From 6 choices of reacting atoms it relaxed 224 poses with the bonds half made, tried to climb from 32 of them to saddles, and drove the bonds from 20 other starts, and found 51 paths, repeats included. The choices were of these sorts: at an OH bonded to one Ge, with that group's own hydrogen; at an OH bonded to one Ge, with that group's own hydrogen, from a start that also touches an OH bonded to one Ge. A second learned potential made 184 further searches for saddles and relaxed 200 poses of the adsorbed gas. 9 of the lowest paths were then tried in DFT. The record gives one that runs downhill from the gas if there is one, and otherwise the lowest, preferring those without side reactions. Each saddle has a negative curvature in DFT, and was followed down on both sides. A lower path, or another reaction altogether, may exist. Any barrier between the gas and the path's start wasn't searched for in DFT.", "clusters": "A value “on a cluster” is the slab's in ωB97M-V, plus the named method's less ωB97M-V's on C5H17AlGeO2, which is cut from each structure around the reacting atoms, with H on its 3 cut bonds. A gas is its own cluster. Those runs are our DFT code's, all-electron and scalar-relativistic, with the functionals in x2c-TZVPPall with added diffuse functions, and with no counterpoise correction. CCSD(T) is on restricted Hartree–Fock orbitals, with a frozen core and frozen natural orbitals, in x2c-TZVPPall, and MP2 adds the step to x2c-QZVPPall with diffuse functions, without extrapolating. Whatever the cluster leaves out, such as most of a molecule's binding by dispersion, stays the hybrid's. As a test of the cut, the change from r²SCAN+rVV10 to ωB97M-V in the barrier differs by 0.02 eV between cluster and slab, or 2% of that value.", "zero_point_terms": "They are harmonic, from the vibrations of 13 atoms at and around the reacting bonds, with all the others held. Each is for r²SCAN+rVV10's own states, and needn't suit a method whose value is between others. None is given for a value whose free molecule isn't wholly among those atoms.", "warnings": "The optimiser's points go through the program's interface for dynamics, which can warn of a trajectory's energy whenever the search jumps to an unrelated structure. A real change of electronic state at a given structure shows against its single point, and is then listed as a doubt."}, "known_errors": ["This sort of step missed our check against measurements. Against 4 measured apparent activation energies, of silanes with silica's OH and of water with Al–CH₃, with zero-point terms added, r²SCAN+rVV10 was off by 0.27 eV on average (31% of their mean size), and too low in 2. On the same structures the error was 0.26 eV (30%) in HSE06-D3(BJ), 0.28 eV (33%) in rev-vdW-DF2, 0.48 eV (56%) in RPBE. Of 5 differences over 0.3 eV between those cases, r²SCAN+rVV10 had the right sign in 3, and was off by 0.45 eV (55%) on average. One reference was measured in supercritical CO₂, and one is our slope through two measured rates. No barrier of a metal precursor, or on a nitride, was checked. As a rough test of energies, one molecule's ligand exchanges in r²SCAN+rVV10 released this share of a whole cycle's measured heat, which includes the film's condensation: 72% for Al₂O₃.", "In 97 random steps of this kind, searched with one potential, a second search with twice the tries found a path more than 0.1 eV lower, or one with no barrier, in 16, where barriers averaged 0.9 eV. Three slower ones hadn't ended, and neither search can find a mechanism that wasn't among its routes.", "On our structures, mostly of non-metals, VASP's single points repeated 133 of r²SCAN+rVV10's barriers to 0.008 eV on average (1% of their mean size), and 159 reaction energies to 0.012 eV (1%). A finer k-mesh moved such values by under 0.01 eV on average (under 1%), and by 0.17 eV at most.", "Energies are electronic ones, extrapolated to no smearing, with no zero-point, thermal or entropy terms and no spin–orbit coupling. They hold for this slab and coverage, and the slab's size wasn't varied for this case."], "reacting_bonds": {"site_and_mechanism": "at an OH bonded to one Ge, with that group's own hydrogen", "bonds_to_form": ["H82–C90", "Al85–O81"], "bonds_to_break": ["O81–H82", "Al85–C90"]}, "outcome": "One saddle was found on the path.", "values": [{"quantity": "barrier", "definition": "The energy of the saddle less that of the path's start.", "eV": {"r²SCAN+rVV10": 0.94, "CCSD(T) on a cluster": 1.14, "HSE06-D3(BJ)": 0.96, "rev-vdW-DF2": 0.91, "RPBE": 0.7, "ωB97M-V": 1.14}, "agreement": "The slab's 4 methods with dispersion span 0.23 eV, or 24% of r²SCAN+rVV10's value.", "zero_point_term_to_add_eV": {"r²SCAN+rVV10": -0.13}}, {"quantity": "saddle's energy from the gas", "definition": "The energy of the saddle less that of the reactants apart. It's negative where the saddle lies below the gas's level.", "eV": {"r²SCAN+rVV10": -1.0, "CCSD(T) on a cluster": -0.82, "HSE06-D3(BJ)": -0.98, "rev-vdW-DF2": -0.82, "RPBE": 0.35, "ωB97M-V": -0.83}, "agreement": "The slab's 4 methods with dispersion agree on the sign, and span 0.18 eV, or 18% of r²SCAN+rVV10's value. RPBE, without dispersion, has the opposite sign to r²SCAN+rVV10."}, {"quantity": "reverse barrier", "definition": "The energy of the saddle less that of the path's end.", "eV": {"r²SCAN+rVV10": 1.28, "CCSD(T) on a cluster": 1.48, "HSE06-D3(BJ)": 1.27, "rev-vdW-DF2": 1.25, "RPBE": 1.38, "ωB97M-V": 1.43}, "agreement": "The slab's 4 methods with dispersion span 0.18 eV, or 14% of r²SCAN+rVV10's value.", "zero_point_term_to_add_eV": {"r²SCAN+rVV10": -0.13}}, {"quantity": "adsorption energy", "definition": "The energy of the path's start less that of the reactants apart. It's negative where the gas binds, before it reacts. Only places near the reacting sites were searched.", "eV": {"r²SCAN+rVV10": -1.94, "CCSD(T) on a cluster": -1.96, "HSE06-D3(BJ)": -1.94, "rev-vdW-DF2": -1.73, "RPBE": -0.35, "ωB97M-V": -1.97}, "agreement": "The slab's 4 methods with dispersion agree on the sign, and span 0.24 eV, or 12% of r²SCAN+rVV10's value. RPBE, without dispersion, has the same sign as r²SCAN+rVV10."}, {"quantity": "reaction energy", "definition": "The energy of the products apart less that of the reactants apart. It's negative where the step releases energy. The surface after was relaxed from this path's end, and may not be in its lowest form.", "eV": {"r²SCAN+rVV10": -2.07, "CCSD(T) on a cluster": -2.11, "HSE06-D3(BJ)": -2.07, "rev-vdW-DF2": -1.94, "RPBE": -1.19, "ωB97M-V": -2.05}, "agreement": "The slab's 4 methods with dispersion agree on the sign, and span 0.13 eV, or 6% of r²SCAN+rVV10's value. RPBE, without dispersion, has the same sign as r²SCAN+rVV10."}, {"quantity": "reaction energy to the lowest product found", "definition": "The same equation's energy, to the lowest product of a separate search over sites and conformers, which a learned potential proposed and DFT relaxed. No path to that product was calculated. This case's series take this value. Its route or site, before it relaxed: at an OH bonded to one Ge, with that group's own hydrogen. In it O81 is bonded to Al85 and Ge55; Al85 is bonded to O97, O81, O75 and C90.", "eV": {"r²SCAN+rVV10": -2.72, "HSE06-D3(BJ)": -2.65, "rev-vdW-DF2": -2.52, "RPBE": -1.72, "ωB97M-V": -2.69}, "agreement": "The slab's 4 methods with dispersion agree on the sign, and span 0.20 eV, or 7% of r²SCAN+rVV10's value. RPBE, without dispersion, has the same sign as r²SCAN+rVV10."}, {"quantity": "reaction energy before anything leaves", "definition": "The energy of the path's end less that of the reactants apart.", "eV": {"r²SCAN+rVV10": -2.28, "CCSD(T) on a cluster": -2.3, "HSE06-D3(BJ)": -2.25, "rev-vdW-DF2": -2.07, "RPBE": -1.02, "ωB97M-V": -2.26}, "agreement": "The slab's 4 methods with dispersion agree on the sign, and span 0.21 eV, or 9% of r²SCAN+rVV10's value. RPBE, without dispersion, has the same sign as r²SCAN+rVV10."}, {"quantity": "desorption energy of what leaves", "definition": "The energy of the products apart less that of the path's end. It includes the surface's relaxation afterwards, and no barrier to it was searched for.", "eV": {"r²SCAN+rVV10": 0.21, "CCSD(T) on a cluster": 0.18, "HSE06-D3(BJ)": 0.19, "rev-vdW-DF2": 0.13, "RPBE": -0.16, "ωB97M-V": 0.21}, "agreement": "The slab's 4 methods with dispersion agree on the sign, and span 0.08 eV, or 38% of r²SCAN+rVV10's value. RPBE, without dispersion, has the opposite sign to r²SCAN+rVV10.", "zero_point_term_to_add_eV": {"r²SCAN+rVV10": -0.05}}], "rate_constants": {"about": "log₁₀ of rates in s⁻¹ over one saddle at one site, by harmonic transition-state theory. Each takes its method's energies, and r²SCAN+rVV10's quantum vibrations of the atoms that the zero-point terms cover, with those under 50 cm⁻¹ raised to that. The spread is that of the methods with dispersion. It isn't the whole error, since tunnelling, other paths, anharmonic motion and the other atoms' entropy are left out. None is given where a barrier is too low for the theory, or from a molecule that the method binds by under 3kT. They haven't been checked against measurements, and aren't rates of growth or etching.", "tables": [{"of": "From the path's start over the saddle. The molecule can desorb instead, so this doesn't rank gases by how readily they react.", "rates": [{"celsius": 100, "log10_per_second": {"r²SCAN+rVV10": 2.0, "CCSD(T) on a cluster": -0.7, "HSE06-D3(BJ)": 1.7, "rev-vdW-DF2": 2.4, "RPBE": 5.2, "ωB97M-V": -0.7}, "spread_in_decades": 3.1}, {"celsius": 200, "log10_per_second": {"r²SCAN+rVV10": 4.4, "CCSD(T) on a cluster": 2.3, "HSE06-D3(BJ)": 4.2, "rev-vdW-DF2": 4.7, "RPBE": 6.9, "ωB97M-V": 2.3}, "spread_in_decades": 2.4}, {"celsius": 300, "log10_per_second": {"r²SCAN+rVV10": 6.0, "CCSD(T) on a cluster": 4.2, "HSE06-D3(BJ)": 5.8, "rev-vdW-DF2": 6.2, "RPBE": 8.0, "ωB97M-V": 4.2}, "spread_in_decades": 2.0}, {"celsius": 400, "log10_per_second": {"r²SCAN+rVV10": 7.1, "CCSD(T) on a cluster": 5.6, "HSE06-D3(BJ)": 6.9, "rev-vdW-DF2": 7.3, "RPBE": 8.8, "ωB97M-V": 5.6}, "spread_in_decades": 1.7}]}, {"of": "Backwards from the path's end over the saddle. The molecule can desorb instead, so this doesn't rank gases by how readily they react.", "rates": [{"celsius": 100, "log10_per_second": {"r²SCAN+rVV10": -3.8, "CCSD(T) on a cluster": -6.5, "HSE06-D3(BJ)": -3.8, "rev-vdW-DF2": null, "RPBE": null, "ωB97M-V": -5.8}}, {"celsius": 200, "log10_per_second": {"r²SCAN+rVV10": -0.6, "CCSD(T) on a cluster": -2.7, "HSE06-D3(BJ)": -0.5, "rev-vdW-DF2": null, "RPBE": null, "ωB97M-V": -2.2}}, {"celsius": 300, "log10_per_second": {"r²SCAN+rVV10": 1.5, "CCSD(T) on a cluster": null, "HSE06-D3(BJ)": null, "rev-vdW-DF2": null, "RPBE": null, "ωB97M-V": 0.2}}]}]}, "states": {"about": "All of these are r²SCAN+rVV10's, unless a key names another method. An atom's number is its place in the cell, and a bonded neighbour is any atom within about 1.3 times the sum of the covalent radii, which at a saddle can be a mere contact. Energies count from the surface before the step, with any arriving gas far away. An imaginary wavenumber is from DFT's curvature along a direction that the optimiser's model gave, so its size is a lower limit. Stiff vibrations are the harmonic ones above 1300 cm⁻¹, of the atoms around the reacting bonds alone. Bader's charges are left out where their basins were doubtful, and on a slab with covalent bonds between like atoms, where their signs can mislead. Löwdin's are on another scale, and are too positive by the electrons that their orbitals miss, as their mean shows. A slab's gap and edges are those of the whole thin slab at its k-points, surface states and underside included, so they aren't the material's own. Those points omit Γ, so they can overstate even the slab's gap, and serve only to compare states. Where a molecule has no bound empty level, its LUMO is a state of its box. The dipole is the whole cell's, and is positive where its positive end is on top.", "in_order": [{"state": "the surface before the step", "is": "a minimum", "lengths_Å": {"O81–H82": 0.96}, "stiff_vibrations_per_cm": [3786], "bonded_neighbours_Å": {"O81": "H82 0.96, Ge55 1.80", "H82": "O81 0.96"}, "loewdin_charges_e": {"O81": -0.72, "H82": 0.42, "mean of all atoms": 0.03}, "gap_eV": {"r²SCAN+rVV10": 1.4, "HSE06-D3(BJ)": 1.8}, "band_edges_from_the_vacuum_eV": {"r²SCAN+rVV10": {"highest_filled": -5.07, "lowest_empty": -3.67}, "HSE06-D3(BJ)": {"highest_filled": -5.31, "lowest_empty": -3.5}}, "dipole_e_Å": -0.13}, {"state": "the arriving gas", "is": "a molecule of AlC₅H₁₃O", "lengths_Å": {"Al85–C90": 1.95}, "bonded_neighbours_Å": {"Al85": "O97 1.70, C86 1.94, C90 1.95", "C90": "H91 1.09, H93 1.09, H92 1.09, Al85 1.95"}, "loewdin_charges_e": {"Al85": 1.27, "C90": -0.9, "mean of all atoms": 0.03}, "homo_lumo_gap_eV": {"r²SCAN+rVV10": 5.97, "HSE06-D3(BJ)": 6.39}}, {"state": "the path's start", "is": "a minimum", "energy_eV": -1.94, "lengths_Å": {"H82–C90": 3.07, "Al85–O81": 1.9, "O81–H82": 0.98, "Al85–C90": 1.96}, "bonded_neighbours_Å": {"O81": "H82 0.98, Ge55 1.87, Al85 1.90", "H82": "O81 0.98", "Al85": "O97 1.76, O81 1.90, C90 1.96, C86 1.97", "C90": "H93 1.09, H92 1.10, H91 1.10, Al85 1.96"}, "loewdin_charges_e": {"O81": -0.67, "H82": 0.42, "Al85": 1.18, "C90": -0.89, "mean of all atoms": 0.03}, "gap_eV": {"r²SCAN+rVV10": 1.4, "HSE06-D3(BJ)": 1.8}, "dipole_e_Å": -0.32}, {"state": "the saddle", "is": "a saddle", "energy_eV": -1.0, "lengths_Å": {"H82–C90": 1.5, "Al85–O81": 1.82, "O81–H82": 1.17, "Al85–C90": 2.11}, "angles_deg": {"O81–H82–C90": 149, "Al85–C90–H82": 58, "H82–O81–Al85": 72, "C90–Al85–O81": 81}, "imaginary_wavenumber_per_cm": 1199, "bonded_neighbours_Å": {"O81": "H82 1.17, Ge55 1.81, Al85 1.82", "H82": "O81 1.17, Al85 1.83", "Al85": "O97 1.73, O81 1.82, H82 1.83, C86 1.94, C90 2.11", "C90": "H91 1.09, H93 1.10, H92 1.10, Al85 2.11"}, "loewdin_charges_e": {"O81": -0.75, "H82": 0.36, "Al85": 1.27, "C90": -0.86, "mean of all atoms": 0.03}, "gap_eV": {"r²SCAN+rVV10": 1.39, "HSE06-D3(BJ)": 1.79}, "dipole_e_Å": -0.05}, {"state": "the path's end", "is": "a minimum", "energy_eV": -2.28, "lengths_Å": {"H82–C90": 1.09, "Al85–O81": 1.7, "O81–H82": 2.45, "Al85–C90": 2.83}, "bonded_neighbours_Å": {"O81": "Al85 1.70, Ge55 1.77", "H82": "C90 1.09", "Al85": "O81 1.70, O97 1.72, C86 1.93", "C90": "H91 1.09, H93 1.09, H82 1.09, H92 1.09"}, "loewdin_charges_e": {"O81": -0.8, "H82": 0.22, "Al85": 1.3, "C90": -0.64, "mean of all atoms": 0.03}, "gap_eV": {"r²SCAN+rVV10": 1.39, "HSE06-D3(BJ)": 1.79}, "dipole_e_Å": 0.18}, {"state": "the surface after the step", "is": "a minimum", "lengths_Å": {"Al85–O81": 1.7}, "stiff_vibrations_per_cm": [1436, 1442, 3023, 3092, 3115], "bonded_neighbours_Å": {"O81": "Al85 1.70, Ge55 1.77", "Al85": "O81 1.70, O97 1.71, C86 1.93"}, "loewdin_charges_e": {"O81": -0.8, "Al85": 1.33, "mean of all atoms": 0.03}, "gap_eV": {"r²SCAN+rVV10": 1.38, "HSE06-D3(BJ)": 1.78}, "band_edges_from_the_vacuum_eV": {"r²SCAN+rVV10": {"highest_filled": -4.84, "lowest_empty": -3.46}, "HSE06-D3(BJ)": {"highest_filled": -5.08, "lowest_empty": -3.29}}, "dipole_e_Å": 0.02}, {"state": "the leaving gas", "is": "a molecule of CH₄", "lengths_Å": {"H82–C90": 1.09}, "bonded_neighbours_Å": {"H82": "C90 1.09", "C90": "H93 1.09, H82 1.09, H91 1.09, H92 1.09"}, "loewdin_charges_e": {"H82": 0.21, "C90": -0.65, "mean of all atoms": 0.04}, "homo_lumo_gap_eV": {"r²SCAN+rVV10": 9.74, "HSE06-D3(BJ)": 10.18}}]}, "structures": {"about": "Positions in Å of the reacting groups and the atoms that hold them, with the vacuum along +z. The slab is periodic in its plane, so two bonded atoms may be printed a cell apart. The minima and saddles are r²SCAN+rVV10's.", "the path's start": "Ge55 0.53 -0.63 15.17; O81 -0.20 -0.40 16.88; H82 -0.94 -1.02 17.04; Al85 0.28 0.99 18.09; C86 -0.14 2.68 17.16; H87 -0.59 2.49 16.18; H88 0.74 3.30 16.99; H89 -0.86 3.28 17.71; C90 -0.73 0.51 19.70; H91 -1.78 0.82 19.61; H92 -0.34 1.01 20.59; H93 -0.73 -0.57 19.92; C94 2.28 -1.18 19.36; C95 2.97 -0.08 18.56; C96 4.02 0.63 19.39; O97 2.04 0.87 18.06; H98 3.01 -1.93 19.67; H99 1.51 -1.68 18.77; H100 1.81 -0.76 20.25; H101 3.46 -0.56 17.70; H102 4.78 -0.08 19.74; H103 4.52 1.40 18.80; H104 3.56 1.10 20.26", "the saddle": "Ge55 0.53 -0.57 15.20; O81 0.04 -0.03 16.86; H82 -0.51 -0.36 17.85; Al85 0.42 1.18 18.16; C86 -0.16 3.02 17.95; H87 -0.16 3.28 16.88; H88 0.51 3.72 18.44; H89 -1.18 3.22 18.31; C90 -0.88 -0.06 19.26; H91 -1.82 0.50 19.36; H92 -0.31 0.06 20.19; H93 -1.15 -1.12 19.25; C94 2.45 -1.15 19.36; C95 3.04 0.04 18.63; C96 4.31 0.54 19.30; O97 2.11 1.12 18.55; H98 3.18 -1.97 19.40; H99 1.56 -1.53 18.86; H100 2.19 -0.87 20.38; H101 3.29 -0.27 17.60; H102 5.07 -0.23 19.31; H103 4.70 1.41 18.77; H104 4.09 0.84 20.33", "the path's end": "Ge55 0.54 -0.56 15.28; O81 0.09 -0.12 16.93; H82 -0.97 -0.32 19.13; Al85 0.61 1.16 17.93; C86 -0.26 2.88 18.06; H87 -0.32 3.34 17.07; H88 0.31 3.56 18.70; H89 -1.28 2.82 18.44; C90 -0.86 0.11 20.12; H91 -1.69 0.78 20.32; H92 0.08 0.67 20.25; H93 -0.84 -0.71 20.84; C94 2.47 -1.20 19.38; C95 3.11 -0.04 18.65; C96 4.37 0.44 19.33; O97 2.20 1.07 18.56; H98 3.15 -2.05 19.43; H99 1.56 -1.53 18.88; H100 2.22 -0.91 20.41; H101 3.35 -0.36 17.63; H102 5.12 -0.35 19.37; H103 4.80 1.29 18.80; H104 4.15 0.76 20.35"}, "run_times": ["search for the step's paths with the learned potential PET-MAD and D3(BJ) (104 atoms): 3,385 s on 16 vCPUs (AMD EPYC).", "first guesses at the step's saddles with the learned potential PET-MAD and D3(BJ) (104 atoms): 451 s on 16 vCPUs (AMD EPYC).", "searches for saddles and their ends with a learned potential, and not DFT, 3 runs (104 atoms): 50 to 196 s each on one shared H100.", "turning groups about their bonds, with no energies: 2 s on 4 vCPUs (Intel Xeon).", "relaxations with a learned potential, and not DFT, 2 runs (99 to 104 atoms): 16 to 50 s each on one shared H100.", "checks of the proposed structures with the learned potential PET-MAD and D3(BJ), 2 runs (104 atoms): 65 to 306 s each on 8 vCPUs (AMD EPYC).", "r²SCAN+rVV10 relaxation in our DFT code, with the learned potential PET-MAD choosing the steps, 10 runs (84 to 104 atoms): 64 to 260 s each on 16 vCPUs (AMD EPYC, Intel Xeon).", "r²SCAN+rVV10 single point in our DFT code, with a search for lower electronic states, 13 runs (84 to 104 atoms): 108 to 444 s each on 16 vCPUs (AMD EPYC, Intel Xeon).", "r²SCAN+rVV10 relaxation of a molecule in our DFT code, with the learned potential PET-MAD choosing the steps, 3 runs (5 to 20 atoms): 16 to 46 s each on 8 vCPUs (AMD EPYC).", "r²SCAN+rVV10 single point of a molecule in our DFT code, with a search for lower electronic states, 3 runs (5 to 20 atoms): 24 to 35 s each on 8 vCPUs (AMD EPYC).", "r²SCAN+rVV10 search for saddles and their ends in our DFT code, with the learned potential PET-MAD choosing the steps (104 atoms): 2,902 s on 16 vCPUs (AMD EPYC).", "search for the lowest product with the learned potential PET-MAD and D3(BJ) (104 atoms): 741 s on 16 vCPUs (AMD EPYC).", "rev-vdW-DF2 single point in our DFT code, with a search for lower electronic states, 2 runs (84 to 99 atoms): 140 to 155 s each on 16 vCPUs (AMD EPYC).", "RPBE single point in our DFT code, with a search for lower electronic states, 2 runs (84 to 99 atoms): 90 to 106 s each on 16 vCPUs (AMD EPYC).", "HSE06-D3(BJ) single point in our DFT code, with a search for lower electronic states (99 atoms): 1,241 s on 16 vCPUs (Intel Xeon).", "ωB97M-V single point in our DFT code, with a search for lower electronic states (99 atoms): 2,729 s on 16 vCPUs (Intel Xeon).", "rev-vdW-DF2 single point of a molecule in our DFT code, with a search for lower electronic states, 2 runs (5 to 20 atoms): 19 to 29 s each on 8 vCPUs (AMD EPYC).", "RPBE single point of a molecule in our DFT code, with a search for lower electronic states, 2 runs (5 to 20 atoms): 10 to 18 s each on 8 vCPUs (AMD EPYC).", "HSE06-D3(BJ) single point of a molecule in our DFT code, with a search for lower electronic states (20 atoms): 15 s on one H200.", "ωB97M-V single point of a molecule in our DFT code, with a search for lower electronic states (20 atoms): 18 s on one H200.", "HSE06-D3(BJ) single point of a molecule in our DFT code, with a search for lower electronic states (5 atoms): 17 s on 8 vCPUs (AMD EPYC).", "ωB97M-V single point of a molecule in our DFT code, with a search for lower electronic states (5 atoms): 50 s on 8 vCPUs (AMD EPYC).", "HSE06-D3(BJ) single point in our DFT code, with a search for lower electronic states (84 atoms): 28 s on one H200.", "ωB97M-V single point in our DFT code, with a search for lower electronic states (84 atoms): 53 s on one H200.", "rev-vdW-DF2 single points on 4 structures in our DFT code, with a search for lower electronic states (104 atoms): 3,338 s on 16 vCPUs (Intel Xeon).", "RPBE single points on 4 structures in our DFT code, with a search for lower electronic states (104 atoms): 787 s on 16 vCPUs (Intel Xeon).", "HSE06-D3(BJ) single points on 4 structures in our DFT code, with a search for lower electronic states (104 atoms): 5,699 s on 16 vCPUs (AMD EPYC).", "ωB97M-V single points on 4 structures in our DFT code, with a search for lower electronic states (104 atoms): 21,126 s on 16 vCPUs (Intel Xeon).", "r²SCAN+rVV10 force constants by finite differences in our DFT code, 5 runs (84 to 104 atoms): 394 to 9,349 s each on 16 vCPUs (AMD EPYC, Intel Xeon).", "r²SCAN+rVV10 force constants by finite differences in our DFT code, 2 runs (5 to 20 atoms): 90 to 292 s each on 8 vCPUs (AMD EPYC).", "single points of a molecule or a capped cluster in HSE06-D3(BJ), ωB97M-V, r²SCAN+rVV10, in a triple-zeta basis, in our DFT code, 7 runs (5 to 26 atoms): 4 to 25 s each on 8 vCPUs (AMD EPYC, AMD EPYC 9755).", "CCSD(T) of a molecule or a capped cluster in a triple-zeta basis, with MP2 in a quadruple-zeta one, in our DFT code, 2 runs (5 to 6 atoms): 5 to 7 s each on 8 vCPUs (AMD EPYC).", "CCSD(T) of a molecule or a capped cluster in a triple-zeta basis, with MP2 in a quadruple-zeta one, in our DFT code, 2 runs (20 to 21 atoms): 32 to 113 s each on 16 vCPUs (AMD EPYC, AMD EPYC 9755).", "CCSD(T) of a molecule or a capped cluster in a triple-zeta basis, with MP2 in a quadruple-zeta one, in our DFT code, 3 runs (26 atoms): 96 to 496 s each on 32 vCPUs (AMD EPYC, Intel Xeon)."]}